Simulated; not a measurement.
{"formula": "LaYRuCu", "space_group": "F-43m", "property": "orbital make-up of the electronic states", "method": {"name": "r²SCAN, with Löwdin's projections of the states", "program": "our DFT code", "known_error": "In our tests on 61 crystals, our DFT code and VASP agreed within 0.05 eV on a centre and 1 point on a share nine times in ten, but another choice of orbitals often changes a share by 10 to 60% of itself, and typically moves a centre by 0.1 eV, or by 0.3 for an early metal's d and 0.7 for a metal's p."}, "notes": ["Our DFT code projects the states on free atoms' orbitals, made orthogonal by Löwdin's method, and our own script averages over energy, so counts and shares are approximate.", "A shell's centre is the mean energy of the middle 80% of its filled states, over all its element's atoms, and its marks are the means around their 10% and 90% points. Its count includes its share of the bonds, so a formally empty shell has one too.", "Energies are from the Fermi level, and states are counted down to −12 eV, or −17 for La 5d and Y 4d. A shell may have gaps between its marks, so its centre is a mean and needn't be a level. Weight in a distant band can pull a mark far out, and the centre too.", "Densities of states are of both spins, and are converged to about 5%, except beside narrow peaks and in dips. Those at the Fermi level are averaged over about 0.1 eV, so beside a steep edge they take in its tail.", "The rest of the states lies in shells that aren't named, such as most elements' outer s, or in no orbital, as between the atoms. Most metals' empty p shells aren't projected on, so their neighbours' counts and shares take in part of that weight.", "The d shells of La and Y are wide enough to take in part of the neighbours' states, so their weight in the filled states and at the Fermi level can be too high.", "The f shell of La is empty in the free atom, so its count is mixed in from other states, and its weight in the filled states and at the Fermi level depends much on the projection."], "structure": {"cell": {"a": 7.016}, "sites": [["La", "4a", 0, 0, 0], ["Y", "4b", 0.5, 0.5, 0.5], ["Ru", "4c", 0.25, 0.25, 0.25], ["Cu", "4d", 0.75, 0.75, 0.75]], "relaxed_in": "r²SCAN", "starting_structure": "a calculated one from the Alexandria database"}, "values": {"filled_shells": {"La 5d": {"electrons_per_atom": 2.4, "centre_eV": -2.29, "lower_mark_eV": -3.8, "upper_mark_eV": -0.6}, "La 4f": {"electrons_per_atom": 0.2, "centre_eV": -1.67, "lower_mark_eV": -3.2, "upper_mark_eV": -0.5}, "Y 4d": {"electrons_per_atom": 2.0, "centre_eV": -2.09, "lower_mark_eV": -4.9, "upper_mark_eV": -0.6}, "Ru 4d": {"electrons_per_atom": 7.5, "centre_eV": -1.72, "lower_mark_eV": -2.8, "upper_mark_eV": -1.0}, "Cu 3d": {"electrons_per_atom": 9.7, "centre_eV": -3.23, "lower_mark_eV": -3.5, "upper_mark_eV": -2.5}}, "states_at_the_fermi_level_per_eV_per_atom": 0.65, "mean_states_per_eV_per_atom_in_ranges_from_the_fermi_level": {"−1.5 to 0 eV": 0.68, "−0.3 to 0 eV": 0.5, "0 to 0.3 eV": 0.77, "0 to 1.5 eV": 0.71}, "shares_at_the_fermi_level_percent": {"Ru 4d": 27, "La 5d": 25, "Y 4d": 18, "Cu 3d": 3, "La 4f": 3, "the rest": 23}, "states_at_the_fermi_level_per_eV_per_atom_of_its_element": {"La 5d": 0.65, "La 4f": 0.08, "Y 4d": 0.47, "Ru 4d": 0.71, "Cu 3d": 0.09}}, "ground_state": {"method": "r²SCAN", "program": "our DFT code", "energy_above_hull_meV_per_atom": 94, "magnetic_order": "none"}, "notes_on_the_results": {"notes": ["Within 1.5 eV of the Fermi level the density of states, per eV and atom and averaged over about 0.1 eV, is highest (2.68) at the lower end of that range. Within 1.5 eV of the Fermi level it is lowest (0.19) at −0.45 eV."]}, "run_times": {"this_property": ["Our DFT code, r²SCAN single point with density of states (4 atoms, 9×9×9 k-mesh, 16×16×16 k-mesh for the density of states): 21 s on 4 vCPUs (AMD EPYC)."]}}